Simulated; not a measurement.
{"formula": "Mg3PN", "space_group": "Pm-3m", "property": "spin–orbit splittings at the band edges", "method": {"name": "r²SCAN with spin–orbit coupling", "program": "dft", "known_error": "In our tests on 11 semiconductors with no atom heavier than tellurium, r²SCAN's split-off energies were typically 5% under the measured ones (in Carrier and Wei, arXiv:cond-mat/0403409), while its gaps are usually too narrow, and its spin splittings have had only one test against measurement (Sakano et al., arXiv:1205.3005)."}, "notes": ["The bands, and so the gap, were made self-consistent with spin–orbit coupling, with no atom moved.", "The crystal has an inversion, which with time reversal keeps every level twofold, so no band's spins are split.", "The remaining notes are on the crystal's structure and ground state.", "The gap in r²SCAN is typically 20 to 30% too narrow, by our tests."], "caution": "The crystal's structure or ground state is in some doubt; see the notes after the results.", "structure": {"cell": {"a": 4.152}, "sites": [["Mg", "3c", 0, 0.5, 0.5], ["P", "1a", 0, 0, 0], ["N", "1b", 0.5, 0.5, 0.5]], "relaxed_in": "r²SCAN", "starting_structure": "a calculated one from the Open Quantum Materials Database"}, "values": {"r²SCAN_gap_without_the_coupling_eV": 2.2, "r²SCAN_gap_with_the_coupling_eV": 2.18, "valence_top_at": "Γ", "conduction_bottom_at": "Γ", "valence_split_off_energy_eV": 0.045, "valence_spin_splitting_meV": 0, "valence_spin_splitting_coefficient_α_eV_Å": 0, "conduction_spin_splitting_meV": 0, "conduction_spin_splitting_coefficient_α_eV_Å": 0}, "ground_state": {"method": "r²SCAN", "program": "dft", "energy_above_hull_meV_per_atom": 14, "magnetic_order": "none"}, "notes_on_the_results": {"notes": ["Without the coupling, the valence edge at Γ is a threefold level. With it, the edge there is fourfold, counting spins, and a twofold level lies 45 meV lower, which is the split-off energy.", "Without the coupling, the conduction edge isn't a threefold level that lies clear of the other bands, so it gets no split-off energy.", "The remaining notes are on the crystal's structure and ground state.", "The crystal lies 14 meV per atom above another structure of this formula, one built by analogy with a form of Ca₃AsN, in space group Pnma."]}, "run_times": {"this_property": ["r²SCAN+SOC single point with band energies (5 atoms, 128 k-points, with a search for the band edges over many further k-points): 14 s on 4 vCPUs (Intel Xeon)."]}}